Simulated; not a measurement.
{"formula": "Tl4BiF7", "space_group": "C2/m", "property": "relaxed structure and formation energy", "method": {"name": "r²SCAN+rVV10", "program": "dft", "known_error": "On layered crystals in our tests, it missed measured formation enthalpies by 0.08 eV per atom and volumes by 1.9% on average; but in 131 F-rich crystals, r²SCAN+rVV10, mostly without a U, made every volume smaller than the measured one, by 6% on average. Its competing phases and elements may have used any of our builds. Put on one zero, their energies agreed within 0.13 meV per atom in nine of ten, but about one magnetic run in fifty ended in another state."}, "notes": ["The values with spin–orbit coupling rest on a further run, with no atom moved. All the others leave it out. In our tests on four compounds of Pb, formation energies lay 0.12 eV per atom below measured enthalpies on average without the coupling, and 0.03 below with it.", "The hull is built from a list of measured and predicted phases of these elements, in the same method. Most of those were relaxed by a learned potential and then loosely by DFT, which in a few left the potential's cell as it was.", "Without spin–orbit coupling, which lowers free atoms of Tl, Pb, Bi and Po, the cohesive energy is too high.", "A label such as Tl1 counts that element's sites, in the structure's order.", "The formation energy is relative to hcp Tl, rhombohedral Bi and F₂ molecules.", "Our list of phases has no other structure of this formula, so none was compared.", "Without spin–orbit coupling, the gap in r²SCAN+rVV10 of a compound of Pb, Bi or Po can be far wider than the real one, as it is in PbTe and Bi₂Te₃.", "With spin–orbit coupling a gap in r²SCAN+rVV10 is usually too narrow, so it needn't be nearer the real one than the gap without."], "structure": {"cell": {"a": 18.526, "b": 4.509, "c": 6.265, "beta": 110.86}, "sites": [["Tl", "4i", 0.2848, 0, 0.782], ["Tl", "4i", 0.4067, 0, 0.4382], ["Bi", "2a", 0, 0, 0], ["F", "2b", 0, 0.5, 0], ["F", "4i", 0.0787, 0, 0.7969], ["F", "4i", 0.1093, 0, 0.3148], ["F", "4i", 0.276, 0, 0.165]], "relaxed_in": "r²SCAN+rVV10", "before_relaxation": {"source": "a calculated one from the Alexandria database", "space_group": "C2/m", "cell": {"a": 19.831, "b": 4.522, "c": 6.646, "beta": 108.78}, "sites": [["Tl", "4i", 0.2938, 0, 0.8203], ["Tl", "4i", 0.4063, 0, 0.4302], ["Bi", "2a", 0, 0, 0], ["F", "2b", 0, 0.5, 0], ["F", "4i", 0.0764, 0, 0.807], ["F", "4i", 0.0972, 0, 0.3006], ["F", "4i", 0.2793, 0, 0.1877]]}}, "values": {"formation_energy_eV_per_atom": -2.075, "energy_above_hull_meV_per_atom": 84, "cohesive_energy_eV_per_atom": 3.59, "band_gap_eV": 3.21, "gap_is_direct": false, "least_direct_gap_eV": 3.39, "density_g_per_cm3": 7.87, "volume_Å3_per_atom": 20.38, "magnetic_order": "none", "formation_energy_with_spin_orbit_eV_per_atom": -1.967, "band_gap_with_spin_orbit_eV": 3.01, "least_direct_gap_with_spin_orbit_eV": 3.15, "dimensions_of_bonding": 2, "is_polar": false, "nearest_neighbours_Å": {"Bi–F": 2.25, "Tl–F": 2.42}, "neighbours": {"Tl1": "3 F (1 at 2.46 and 2 at 2.59 Å) [TlF₃, with angles of 72 and 121°]", "Tl2": "5 F (1 at 2.42, 2 at 2.76 and 2 at 2.81 Å) [1 more F at 3.32 Å]", "Bi": "6 F (4 at 2.25 and 2 at 2.27 Å) [BiF₆ octahedron, angles 86 to 94°]", "F1": "2 Bi at 2.25 Å (180° apart)", "F2 and F3": "1 Bi at 2.25 to 2.27 Å and 2 Tl at 2.76 to 2.81 Å", "F4": "4 Tl (1 at 2.42, 1 at 2.46 and 2 at 2.59 Å)"}, "shortest_distances_of_other_pairs_Å": {"Tl–Tl": 3.26}, "lowest_mixture_of_other_formulas": [{"formula": "TlF", "space_group": "Pbcm", "share_of_atoms": 0.5, "formation_energy_eV_per_atom": -1.889, "structure_is_from": "the Materials Project"}, {"formula": "TlBiF4", "space_group": "P2_1/m", "share_of_atoms": 0.5, "formation_energy_eV_per_atom": -2.43, "structure_is_from": "the Materials Project"}], "energy_above_that_mixture_meV_per_atom": 84}, "notes_on_the_results": {"notes": ["DFT reaches this structure both by itself and after a learned potential has taken the relaxation's first steps. No distortion of lower symmetry was looked for, except any that an order of spins or orbitals brings, so the crystal may be unstable against one.", "Through its 3 F, Tl1 shares edges with 2 Tl, and corners with 5 Tl (Tl–F–Tl 106 to 121°). Through its 5 F, Tl2 shares edges with 2 Tl, and corners with 3 Tl (Tl–F–Tl 106 to 107°) and 4 Bi. Through its 6 F, Bi shares corners with 8 Tl and 2 Bi (Bi–F–Bi 180°).", "The strongest bonds, judged by their lengths, form layers, and the shortest contact between those is Tl–F at 2.81 Å.", "No moments survive from a start with parallel spins.", "The band gap is indirect, from the zone-boundary point k = (0.5, 0.5, 0) to the zone-boundary point k = (1, 0, −0.5). The least direct gap lies at the zone-boundary point k = (1, 0, −0.5). Here k is in the reciprocal axes of the conventional cell."]}, "run_times": {"relaxation_and_ground_state": ["The learned potential PET-MAD, first guess at the structure, which DFT may not use (12 atoms): 12 s on 4 vCPUs (AMD EPYC).", "r²SCAN+rVV10 single point, 3 runs (12 atoms, 36 k-points): from 8 s to 15 s (spin-polarised) on 4 vCPUs (Intel Xeon), summing to 37 s.", "r²SCAN+rVV10 relaxation, 5 runs (12 atoms): from 5 s (48 k-points, 2 steps) to 36 s (30 k-points, 8 steps) on 16 vCPUs, summing to 75 s.", "r²SCAN+rVV10 single point with band energies, 2 runs (12 atoms, 48 k-points): 5 s (bands at 40 k-points) and 11 s (bands at 105 k-points) on 16 vCPUs (Intel Xeon).", "r²SCAN+rVV10 single point with band energies (12 atoms, 48 k-points, bands at 15 k-points): 16 s on 4 vCPUs (Intel Xeon).", "r²SCAN+rVV10+SOC single point with band energies, 2 runs (12 atoms, 36 k-points): 8 s (bands at 11 k-points) and 11 s (with a search for the band edges over many further k-points) on 16 vCPUs (Intel Xeon).", "Together these used 34 vCPU-minutes."]}}